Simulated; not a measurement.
{"formula": "Ba2RuOF6", "space_group": "Cc", "property": "lattice thermal conductivity", "of": {"temperature_K": 600}, "method": {"name": "the phonons' Boltzmann equation with three-phonon, four-phonon and isotope scattering, and wave-like tunnelling between branches, on forces from r²SCAN", "program": "The DFT code, phono3py 4.13 and FourPhonon 1.3, with our own scripts for the force constants", "known_error": "Our test against measurement left out runs that failed such a check."}, "notes": ["The crystal is taken as perfectly ordered, and any mixing of its elements on one kind of site, as in a solid solution, would usually lower the conductivity, and greatly if their masses differ widely.", "An element's sites are numbered in the order in which the structure lists them.", "Wavevectors q are in the reciprocal axes of the conventional cell."], "caution": "Some of these results are doubtful; see the notes after them.", "values": {"conductivity_W_per_m_K": null}, "structure": {"cell": {"a": 11.495, "b": 9.312, "c": 7.135, "beta": 125.66}, "sites": [["Ba", "4a", 0, 0.1204, 0], ["Ba", "4a", 0.2012, 0.3312, 0.6565], ["Ru", "4a", 0.3725, 0.0027, 0.5367], ["O", "4a", 0.3669, 0.0388, 0.7821], ["F", "4a", -0.0027, 0.1537, 0.3674], ["F", "4a", 0.0634, 0.4072, 0.1817], ["F", "4a", 0.1783, 0.09, 0.8711], ["F", "4a", 0.2769, 0.1924, 0.3923], ["F", "4a", 0.3175, 0.4612, 0.0513], ["F", "4a", 0.4708, 0.1799, 0.1883]], "relaxed_in": "r²SCAN", "starting_structure": "a guess, made by putting other elements into another crystal's structure, and relaxing or resizing it with learned potentials"}, "ground_state": {"method": "r²SCAN", "program": "dft", "energy_above_hull_meV_per_atom": 6, "magnetic_order": "none"}, "notes_on_the_results": {"notes": ["The conductivity isn't settled, since the fitted force constants miss the harmonic forces by 5.0%, where the limit is 5%. That is a failure of the fit, which can come of displacing a loosely held atom too far, and isn't a finding about the crystal.", "Its phonons' widths are on average 9.0% of their frequencies, where we trust this perturbation theory only up to 8%. The solution itself came to 1.07 W/(m K), as a mean over directions. That and the figures below may be far off, and count as no values. In our tests, crystals that were too anharmonic mostly came out at 0.4 to 0.9 times their measured conductivities, but CuI at 4 times. The force constants were fitted to the forces in 142 randomly displaced supercells, without the long-range forces of Born charges, for which the crystal's gap in r²SCAN is too narrow.", "By direction, the solution came to 1.06 W/(m K) along a, 0.75 along b and 1.74 along c, and its principal values are 0.72, 0.75 and 1.74. The lowest lies 1° from the normal to b and c.", "The heat capacity is 2.56 MJ/(m³ K). In displacements as large as classical thermal motion's, the cubic forces are 30% of the harmonic ones. The strongest bonds set that figure, which says little of a loosely held atom. Over all the modes, most of which carry little heat, the phonons' widths are on average 9.0% of their frequencies. Four-phonon collisions make 18% of the scattering of those that carry the heat.", "Half of the heat is carried by phonons below 53 cm⁻¹, and nine tenths below 481, in a spectrum that reaches 865 and whose widest gap runs from 540 to 774. Half is carried by free paths of over 2.2 nm, in modes that hold 1.8% of the heat capacity. Half is carried by phonons that are faster than 2.4 km/s, and half by those that live longer than 1.3 ps. These medians follow whichever modes still carry the heat, so more scattering can raise them. Those figures are of the mean over directions. In the worst one, half of the heat is carried by modes that hold 0.31% of the heat capacity, and the carriers' velocities have a median component that way of 1.6 km/s, and their lifetimes a median of 2.8 ps. In the best, those are 2.6%, 2.5 km/s and 0.32 ps.", "By frequency, in steps of 100 cm⁻¹ from zero, the shares of the heat are 61, 8, 4, 11, 6, 2, 0, 1 and 7%. By branch, counted from the lowest at each wavevector, the first 6 carry 18, 21, 16, 1, 1 and 1%, and the other 54 together 43%.", "These are the 8 modes with the largest shares of the heat on this mesh of 350 wavevectors, each with its number of equivalent wavevectors, its frequency, speed and lifetime, and their joint share: branch 3 at q = (1/5, 0, −1/7), ×2, 39 cm⁻¹, 4.9 km/s, 4.7 ps, 2.5%; branch 2 at q = (0, 1/5, 0), ×2, 18 cm⁻¹, 2.6 km/s, 13 ps, 2.0%; branch 3 at q = (0, 0, 1/7), ×2, 41 cm⁻¹, 4.7 km/s, 3.9 ps, 2.0%; branch 3 at q = (1/5, 1/5, −1/7), ×4, 45 cm⁻¹, 4.3 km/s, 2.7 ps, 1.9%; branch 3 at q = (0, 1/5, 0), ×2, 29 cm⁻¹, 3.7 km/s, 5.5 ps, 1.8%; branch 3 at q = (1/5, 0, 0), ×2, 27 cm⁻¹, 3.6 km/s, 5.6 ps, 1.7%; branch 2 at q = (1/5, 1/5, −1/7), ×4, 28 cm⁻¹, 2.5 km/s, 5.9 ps, 1.5%; branch 2 at q = (1/5, 0, 0), ×2, 17 cm⁻¹, 2.4 km/s, 11 ps, 1.5%. The modes nearest Γ also stand for the longer waves that the mesh misses, so their shares, and those of the lowest frequencies, depend on the mesh. The four-phonon rates are sampled at random, so the lifetime and share of a mode that is scattered mostly that way can be far off.", "It would be 19% higher without four-phonon scattering, the same with one isotope of each element, and 2% lower by relaxation times, which treat every collision as resisting the flow. Tunnelling between modes gives 42% of it, or 0.45 W/(m K), which is left out of the shares of the heat above. Our own correction for the longest sound waves, which phono3py's mesh samples poorly, gives 7% of the conductivity. In grains of 100 nm, whose walls scatter every phonon, it is 1.03 W/(m K), or 96% as much. That includes 0.45 W/(m K) of tunnelling, which was calculated again with the walls' scattering added to the modes' widths. Of the heat in those grains, tunnelling aside, half is carried below 60 cm⁻¹ and nine tenths below 513, and the lowest three branches carry 51%. With tunnelling, the conductivity within such a grain is 1.01 W/(m K) along a, 0.71 along b and 1.69 along c. Tunnelling isn't calculated again for the mean values without four-phonon scattering and with one isotope of each element, but is held at 0.45 W/(m K).", "By the fitted force constants, the lowest optical mode at Γ is 58 cm⁻¹, with 88% of its kinetic energy on Ba (74% on Ba2 and 14% on Ba1); and the lowest mode of the waves that double the cell, at q = (1/2, 1/2, 0), is 42 cm⁻¹, with 45% of its kinetic energy on Ba (30% on Ba2 and 15% on Ba1), 29% on Ru and 22% on F. A mode can be low because its atoms are heavy, so these shares needn't show which atom is held most loosely.", "At 600 K its phonons are strongly damped. Heat then also shifts their frequencies, which is left out, and can change the value by a third or more.", "In its harmonic spectrum, by frozen waves, a mode at Γ or on the zone's boundary is too soft, beside the calculation's noise, to be sure of its frequency or that it's real.", "The remaining notes are on the crystal's structure and ground state.", "In r²SCAN, a gap as narrow as this crystal's is often half the real one, or less."]}, "run_times": {"this_property": ["Drawing of randomly displaced supercells: 4 s on 4 vCPUs (AMD EPYC).", "r²SCAN single point, 146 runs: from 17 s (60 atoms, 18 k-points) to 88 s (100 atoms, 18 k-points) on 16 vCPUs, summing to 1.9 h.", "phono3py and FourPhonon, phonon Boltzmann transport with three-phonon scattering and randomly sampled four-phonon processes, after a fit of force constants to given forces (20 atoms, 350 three-phonon q-points): 13 min on 16 vCPUs (AMD EPYC).", "Together these used 33 vCPU-hours."]}}